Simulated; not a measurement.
{"formula": "CaAg", "space_group": "Cmcm", "property": "vacancy", "of": {"defect": "Ag vacancy", "charge": 0}, "method": {"name": "r²SCAN supercell, relaxed in a fixed cell", "program": "dft", "known_error": "In 25 pure metals the vacancy's energy was 0.3 eV from the measured one on average and up to 1.1 eV off; no alloy or metallic compound was checked, and of magnetic compounds only two oxides, whose O vacancies were 0.3 and 0.9 eV too high."}, "notes": ["It is in a supercell of 48 atoms that repeats every 11.3 Å.", "In the compound the chemical potential of Ag is at most its element's, and wherever it is lower, the vacancy costs less by as much."], "values": {"formation_energy_with_its_atom_put_in_its_element_eV": 0.8, "the_same_with_no_atom_moved_eV": 0.82, "element_as": "fcc Ag (space group Fm-3m)", "change_of_net_moment_muB": 0.0}, "structure": {"cell": {"a": 4.103, "b": 11.287, "c": 4.63}, "sites": [["Ca", "4c", 0, 0.1416, 0.25], ["Ag", "4c", 0, 0.4267, 0.25]], "relaxed_in": "r²SCAN", "starting_structure": "a measured one from the Crystallography Open Database"}, "ground_state": {"method": "r²SCAN", "program": "dft", "energy_above_hull_meV_per_atom": 0, "magnetic_order": "none"}, "notes_on_the_results": {"notes": ["Relaxing moves the nearest atoms: 2 Ag by 0.02 Å outwards; 7 Ca by between 0.04 Å inwards and 0.08 Å outwards.", "A learned potential (PET-OMat) gave DFT its first guess, and found no other low minimum by pushing the atoms around this vacancy."]}, "run_times": {"this_property": ["The learned potential PET-OMat, relaxations of a supercell with a vacancy (47 atoms, 1 defect position): 20 s on 16 vCPUs (Intel Xeon).", "r²SCAN relaxation in a fixed cell, 2 runs (16 k-points): 27 s (48 atoms, 3 steps) and 28 s (47 atoms, 4 steps) on 16 vCPUs (AMD EPYC).", "r²SCAN single point, 4 runs (47 atoms): from 25 s (16 k-points) to 2.2 min (16 k-points, spin-polarised) on 16 vCPUs (AMD EPYC), summing to 6.3 min.", "r²SCAN single point, 2 runs (4 atoms): 7 s (192 k-points) and 21 s (1,500 k-points) on 4 vCPUs (AMD EPYC).", "Together these used 2.0 vCPU-hours.", "Its runs, timed or not, include those on the perfect crystal, but not any shared ones behind its element's energy."]}}